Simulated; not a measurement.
{"formula": "Cu2InGaSe4", "space_group": "I-42m", "property": "lattice thermal conductivity", "of": {"temperature_K": 300}, "method": {"name": "the phonons' Boltzmann equation with three-phonon, four-phonon and isotope scattering, and wave-like tunnelling between branches, on forces from r²SCAN", "program": "The DFT code, phono3py 4.13 and FourPhonon 1.3, with our own scripts for the force constants", "known_error": "In our test of r²SCAN near 300 K on 44 crystals that are bonded in three dimensions, it lay typically 13% above single crystals' measured values and 50% above polycrystals', and one in ten was off by a factor of 2."}, "notes": ["In and Ga are ordered here on sites with like surroundings, over which a real sample may mix them at random. The conductivity is the ordered model's. Scattering by disorder is left out, so the disordered alloy's may be several times lower, above all where it mixes unlike masses.", "The conductivity is a mean over directions, for the perfect lattice as it is at 0 K, whether or not that survives to this temperature.", "The force constants were fitted to the forces in 140 randomly displaced supercells, without the long-range forces of Born charges, for which the crystal's gap in r²SCAN is too narrow.", "The strongest bonds set the cubic forces' share, which says little of a loosely held atom.", "The carriers' medians are weighted by the heat that each mode carries, and that of the free path needn't be the product of the other two. These medians follow whichever modes still carry the heat, so more scattering can raise them.", "Branches are counted from the lowest at each wavevector.", "The phonons' mesh has 1,210 wavevectors, and a listed mode's share of the heat is that of all its equivalent wavevectors together. The modes nearest Γ also stand for the longer waves that the mesh misses, so their shares, and those of the lowest frequencies, depend on the mesh.", "Tunnelling between branches is in the conductivity, and is left out of the shares of the heat and of the medians.", "Wavevectors q are in the reciprocal axes of the conventional cell.", "The remaining notes are on the crystal's structure and ground state.", "r²SCAN puts Cu's and Ag's filled d levels too high, so such a compound's gap is typically 0.6 to 1.1 eV too narrow, and can close."], "structure": {"cell": {"a": 5.708, "c": 11.356}, "sites": [["Cu", "4d", 0, 0.5, 0.25], ["In", "2a", 0, 0, 0], ["Ga", "2b", 0, 0, 0.5], ["Se", "8i", 0.2359, 0.2359, 0.3658]], "relaxed_in": "r²SCAN", "starting_structure": "a calculated one from the Alexandria database"}, "values": {"conductivity_W_per_m_K": 6.9, "conductivity_by_axis_W_per_m_K": {"a": 7.2, "b": 7.2, "c": 6.3}, "isotopically_pure_conductivity_W_per_m_K": 6.9, "conductivity_in_100_nm_grains_W_per_m_K": 2.7, "conductivity_by_axis_within_one_100_nm_grain_W_per_m_K": {"a": 3.0, "b": 3.0, "c": 2.2}, "frequency_below_which_heat_is_carried_in_100_nm_grains_cm-1": {"50%": 43, "90%": 98}, "percent_of_heat_by_the_lowest_three_branches_in_100_nm_grains": 67, "lattice_thermal_diffusivity_mm2_per_s": 4.0, "isochoric_heat_capacity_MJ_per_m3_K": 1.71, "heat_carriers": {"median_free_path_nm": 210, "median_speed_km_per_s": 2.3, "median_lifetime_ps": 87, "percent_of_heat_capacity_that_carries_half_the_heat": 0.35}, "frequency_below_which_heat_is_carried_cm-1": {"50%": 28, "90%": 70}, "percent_of_heat_by_frequency_cm-1": {"0 to 20": 25, "20 to 30": 30, "30 to 40": 18, "40 to 50": 9, "50 to 60": 5, "60 to 70": 3, "70 to 80": 3, "80 to 90": 1, "90 to 100": 2, "over 100": 4}, "percent_of_heat_by_branch": {"1": 34, "2": 28, "3": 24, "4": 1, "5": 2, "6": 3, "7 to 24": 9}, "modes_that_carry_the_most_heat": [{"branch": 3, "at": "q = (1/11, 0, 0)", "equivalent_wavevectors": 4, "frequency_cm-1": 21, "speed_km_per_s": 3.9, "lifetime_ps": 250, "percent_of_heat": 7.3}, {"branch": 1, "at": "q = (1/11, 0, 0)", "equivalent_wavevectors": 4, "frequency_cm-1": 13, "speed_km_per_s": 2.5, "lifetime_ps": 390, "percent_of_heat": 4.5}, {"branch": 2, "at": "q = (1/11, 0, 0)", "equivalent_wavevectors": 4, "frequency_cm-1": 14, "speed_km_per_s": 2.5, "lifetime_ps": 360, "percent_of_heat": 4.5}, {"branch": 3, "at": "q = (0, 0, 1/5)", "equivalent_wavevectors": 2, "frequency_cm-1": 23, "speed_km_per_s": 3.9, "lifetime_ps": 220, "percent_of_heat": 3.7}, {"branch": 3, "at": "q = (1/11, 0, 1/5)", "equivalent_wavevectors": 8, "frequency_cm-1": 34, "speed_km_per_s": 4.1, "lifetime_ps": 60, "percent_of_heat": 3.6}, {"branch": 1, "at": "q = (1/11, 0, 1/5)", "equivalent_wavevectors": 8, "frequency_cm-1": 14, "speed_km_per_s": 1.7, "lifetime_ps": 330, "percent_of_heat": 3.4}, {"branch": 2, "at": "q = (1/11, 0, 1/5)", "equivalent_wavevectors": 8, "frequency_cm-1": 20, "speed_km_per_s": 2.5, "lifetime_ps": 160, "percent_of_heat": 3.4}, {"branch": 1, "at": "q = (1/11, 1/11, 1/5)", "equivalent_wavevectors": 8, "frequency_cm-1": 19, "speed_km_per_s": 1.9, "lifetime_ps": 210, "percent_of_heat": 2.4}], "heat_capacity_weighted_anharmonic_linewidth_percent_of_frequency": 2.8, "cubic_forces_at_classical_thermal_displacements_percent_of_harmonic": 22, "four_phonon_percent_of_heat_carrying_phonons_scattering": 15, "tunnelling_percent_of_conductivity": 2}, "ground_state": {"method": "r²SCAN", "program": "dft", "energy_above_hull_meV_per_atom": 5, "magnetic_order": "none"}, "notes_on_the_results": {"notes": ["The conductivity would be 18% higher without four-phonon scattering, and 1% lower in the relaxation-time approximation.", "Our own correction for the longest sound waves, which phono3py's mesh samples poorly, gives 18% of the conductivity.", "The grains' walls are taken to scatter every phonon. The conductivity in grains includes 0.13 W/(m K) of tunnelling, which was calculated again with the walls' scattering added to the modes' widths. The values by axis within one grain include tunnelling.", "By the fitted force constants, the lowest optical mode at Γ is 57 cm⁻¹, moving the atoms mostly perpendicular to c, with 35% of its kinetic energy on Se, 33% on Cu and 27% on In; and the lowest mode of the waves that double the cell, at q = (1/2, 1/2, 0), is 45 cm⁻¹, moving the atoms mostly perpendicular to c, with 54% of its kinetic energy on Cu and 46% on Se. A mode can be low because its atoms are heavy, so these shares needn't show which atom is held most loosely.", "A separate calculation of its harmonic spectrum, by frozen waves, found no imaginary mode at its own wavevectors."]}, "run_times": {"this_property": ["Drawing of randomly displaced supercells: 1 s on 4 vCPUs (AMD EPYC).", "r²SCAN single point, 144 runs: from 19 s (24 atoms, 32 k-points) to 77 s (40 atoms, 60 k-points) on 16 vCPUs (AMD EPYC), summing to 81 min.", "phono3py and FourPhonon, phonon Boltzmann transport with three-phonon scattering and randomly sampled four-phonon processes, after a fit of force constants to given forces (8 atoms, 1,210 three-phonon q-points): 2.4 min on 16 vCPUs (AMD EPYC).", "Together these used 22 vCPU-hours."]}}